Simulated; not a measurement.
{"property": "XPS core-level shifts at a defect", "host": "germanium", "formula": "Ge", "space_group": "Fd-3m", "defect": "B on a site of Ge next to an interstitial H", "symbol": "B_Ge–H_i(0)", "charge": 0, "series": ["Core-level shifts of B in germanium", "Core-level shifts of the host's atoms around a guest on a site of Ge next to an interstitial H in germanium"], "method": "Every value is calculated by DFT, and not measured, in the plane-wave PAW program VASP 6.6.1. The cell has 216 sites, on the measured lattice (at 298 K, doi:10.1107/S0021889875010965), with one mean-value k-point, a cutoff of 410 eV, a finer grid for the density than usual and the PAW files B_GW, Ge_GW and H. The Ge that gets a hole has Ge_d_GW instead, whose d shell is in the valence, both with the hole and without, but not in the relaxation or the table of atoms. The start is the lowest state of this charge in an earlier search of many sites, shapes and spins, in r²SCAN and HSE06. Its relaxation is in the meta-GGA r²SCAN, as a closed shell. That state's bonds, charges and core levels are used to choose at most three atoms, within 5.5 Å of the defect. On that structure, r²SCAN, the screened hybrid HSE06 and the GGA PBEsol give each one's binding energy as the difference of two total energies (ΔSCF), without and with a whole core hole. Its electron leaves the cell, the valence electrons relax, and the atoms and the other core electrons are held. The hole has no spin, and there is no spin–orbit coupling. Such an energy holds a constant of the PAW file, so only its shift is given, from a reference in the same supercell. Our own code aligns each cell with the perfect one by its far atoms' core levels, and takes out the potential of a charged defect's images, as Kumagai and Oba's point charges (Phys. Rev. B 89, 195205) in the crystal's calculated static permittivity. Bader charges are from critic2, with the smooth valence density summed in the whole density's basins, so they can differ from all-electron ones. The warm-ups start from neutral atoms' density, which in a charged cell draws a harmless warning from VASP's mixer (BRMIX).", "definitions": "A positive shift is to a higher binding energy. It's that between two peaks of one sample, with one Fermi level, in the limit of few defects. A defect that moves the Fermi level also moves all the peaks together, which isn't counted. A charged defect's own potential is counted, with no screening by free carriers or by a nearby defect of the other sign. The initial-state part is from the Kohn–Sham core level in the ground state, and the screening part is the rest, which is negative where the electrons screen the hole better than at the reference. The final state is the one that an SCF with a closed shell reached, and there are no satellites, widths or intensities. Few atoms lie beside a dilute defect, so a shift doesn't show that its peak could be seen. A small v is a vacancy.", "lab_check": "This method missed its lab check, whose mark was a mean miss of 25%. On 36 shifts of a host's atom with one or two known bonds changed, r²SCAN's mean miss was 0.63 eV, or 56% of the measured shifts' mean size (59% in HSE06 and 52% in PBEsol). Of the 34 that were measured at 0.3 eV or more, it gave 33 the right sign and 1 almost no shift, but it gave the smaller shift of Si–H in silicon the wrong sign. All are lines of O, C, Si, Ge or As, so no metal's line was checked, and none was measured at a lone defect in a bulk crystal. They are of the same bond at a surface, at an interface or in a film, where its strain, screening and charge differ. Our shift was too large in 13 of the 14 where our defect was charged (mostly O–H), and too small in 15 of the 22 where it was neutral. On 6 shifts between two forms of a guest, mostly in heavily doped or implanted samples, r²SCAN's mean miss was 2.55 eV (89%), with every sign right. Most of that miss is from two shifts in SiO₂ between forms of opposite charge, which it made about 2.5 times too large.", "known_error": "In our tests in r²SCAN, a cell about twice as large moved 35 shifts at 16 charged defects by a mean 0.02 eV (1.5% of their mean size) and at most 0.08, and 12 shifts at 6 neutral ones by a mean 0.04 eV (6%) and at most 0.15, at a deep defect in silicon. A cutoff of 600 eV with harder PAW files for the light elements moved 20 shifts by a mean 0.01 eV (0.7%). Like atoms' core levels in the perfect cells differ by up to 0.04 eV, and mostly by under 0.01, so a shift of under 0.1 eV means little. Searching 61 defects again, with three times the random moves, found a lower state at 7 of their 183 stable charges (4%).", "notes": ["H has no core level.", "With one k-point, atoms that should be alike beside a deep defect in silicon can differ in their places and shifts, and the most shifted of them is the one given. This host's narrow gap probably gives it the same error.", "In our test on one pair of gas molecules, the frozen core of this PAW file for B made the B 1s shift 7% larger than all-electron ΔSCF's in PySCF."], "lines": [{"line": "B 1s", "atom": "B1", "which": "the defect's own B", "neighbours_in_r²SCAN": "1 H at 1.31 Å and 3 Ge at 2.12 to 2.13 Å", "Bader_charge_in_r²SCAN_e": 0.08, "against": "the line of B_Ge(-1) in the same crystal", "note": "With the hole the lowest empty level lies only 0.16 eV in r²SCAN and 0.08 eV in PBEsol above the highest filled one, at this k-point, and the far atoms feel only part of the charge that they do of a hole in the perfect crystal (71% in r²SCAN and 64% in PBEsol). So some charge may have fallen towards that hole, or another final state may lie close by, and this shift is less sure.", "shift_eV": {"r²SCAN": 0.38, "HSE06": 0.44, "PBEsol": 0.25}, "agreement_between_methods": "The three methods agree on the sign. They span 0.19 eV, or 53% of their mean size.", "parts_in_r²SCAN_eV": {"initial_state": 0.34, "screening": 0.04}, "alignment_and_images_included_in_r²SCAN_eV": 0.15, "reference_sites_in_r²SCAN": [{"neighbours": "4 Ge at 2.14 to 2.15 Å", "Bader_charge_e": -0.29}]}, {"line": "Ge 2p", "atom": "Ge3", "which": "the Ge whose bonds the defect changes most, or one of several such, which is on or near a site of its own, 1.7 Å from the nearest part of the defect", "neighbours_in_r²SCAN": "1 H at 1.74 Å, 3 Ge at 2.44 Å and 1 B at 3.04 Å", "Bader_charge_in_r²SCAN_e": 0.2, "against": "the line of Ge in the perfect crystal", "note": "With the hole the lowest empty level lies only 0.08 eV in r²SCAN above the highest filled one, at this k-point, and the far atoms feel only part of the charge that they do of a hole in the perfect crystal (55% in r²SCAN). So some charge may have fallen towards that hole, or another final state may lie close by, and this shift is less sure.", "shift_eV": {"r²SCAN": 0.52, "HSE06": 0.67}, "no_value": {"PBEsol": "With the core hole, the far atoms feel about half of the usual charge or less, by a rough test of ours. So unless a filled defect level is only polarised, the valence band may have given the defect much of an electron, leaving a hole spread over the cell, whose energy this cell can't give."}, "agreement_between_methods": "The two methods agree on the sign. They span 0.15 eV, or 25% of their mean size.", "parts_in_r²SCAN_eV": {"initial_state": 0.62, "screening": -0.1}, "alignment_and_images_included_in_r²SCAN_eV": -0.02, "reference_sites_in_r²SCAN": [{"neighbours": "4 Ge at 2.45 Å", "Bader_charge_e": 0.0}]}], "structure_in_r²SCAN": {"shape": "One B lies on a 4-fold site of Ge, with 1 H at 1.31 Å and 3 Ge at 2.12 to 2.13 Å. One H lies between the sites, with 1 B at 1.31 Å and 1 Ge at 1.74 Å. Those two atoms are 1.31 Å apart.", "largest_force_eV_per_Å": 0.02, "triplet_above_the_closed_shell_at_this_structure_and_k_point_eV": 0.65, "nearest_and_most_shifted_atoms": {"columns": "atom, x, y and z (Å from the defect's middle), Bader charge (e), and initial-state shift (eV; B 1s and Ge 2p) from its own site in the perfect crystal, or for one of the defect's own atoms from its reference. The initial-state shifts of Ge are rough here, with the d shell frozen, which has moved them by up to 0.6 eV, or more than their size", "rows": ["B1 0.390 -0.368 0.372 +0.08 +0.34", "H2 -0.390 0.369 -0.372 -0.51 –", "Ge3 -1.363 1.387 -1.384 +0.20 +0.66", "Ge4 1.522 1.021 1.511 +0.12 -0.10", "Ge5 1.522 -1.508 -1.017 +0.12 -0.10", "Ge6 -1.001 -1.507 1.511 +0.12 -0.10", "Ge7 -2.649 -0.237 -2.665 -0.01 +0.11", "Ge8 -2.649 2.668 0.241 -0.01 +0.11", "Ge9 0.265 2.669 -2.666 -0.01 +0.11", "Ge10 3.031 -0.209 3.013 -0.01 -0.08", "Ge11 3.031 -3.010 0.213 -0.01 -0.08", "Ge12 0.232 -3.012 3.016 -0.01 -0.08", "Ge13 2.997 -0.224 -2.549 +0.00 -0.01", "Ge14 2.997 2.553 0.227 +0.00 -0.01", "Ge15 0.240 -2.977 -2.548 -0.01 +0.00", "Ge16 -2.531 -2.977 0.224 -0.01 -0.01"]}, "references": {"B_Ge(-1)": "One B lies on a 4-fold site of Ge, with 4 Ge at 2.14 to 2.15 Å."}, "primitive_cell_Å": ["0.0000 2.8289 -2.8289", "-2.8285 -2.8288 0.0000", "0.0000 2.8289 2.8289"], "supercell_matrix": [[3, 6, 3], [3, 0, 3], [3, 0, -3]], "nearest_image_Å": 17}, "run_times": ["r²SCAN relaxation in VASP, with core levels and a triplet's single point, 2 runs (216 to 217 atoms): 1,003 to 1,087 s each on 16 vCPUs (AMD EPYC).", "r²SCAN relaxation of the perfect cell in VASP, with core levels (216 atoms): 403 s on 16 vCPUs (AMD EPYC).", "r²SCAN single point in VASP, and its Bader charges in critic2, 3 runs (216 to 217 atoms): 897 to 1,095 s each on 16 vCPUs (AMD EPYC).", "r²SCAN single points without a core hole and with each, in VASP, from a semilocal warm-up, 4 runs (216 to 217 atoms): 732 to 1,184 s each on 16 vCPUs (AMD EPYC).", "HSE06 single point without a core hole, in VASP, from a semilocal warm-up, 5 runs (216 to 217 atoms): 1,335 to 2,713 s each on 16 vCPUs (AMD EPYC, Intel Xeon).", "HSE06 single point with a core hole, in VASP, from a semilocal warm-up, 4 runs (216 to 217 atoms): 1,981 to 2,780 s each on 16 vCPUs (AMD EPYC).", "PBEsol single points without a core hole and with each, in VASP, from a semilocal warm-up, 4 runs (216 to 217 atoms): 379 to 523 s each on 16 vCPUs (AMD EPYC).", "PBEsol single point without a core hole, in VASP, from a semilocal warm-up (216 atoms): 180 s on 16 vCPUs (AMD EPYC)."]}